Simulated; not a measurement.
{"fragment": "Ir(acac)(CO)2", "formula": "IrC7H7O4", "covered_by": "Al*, 18 in the cell, or 11.2 a nm²", "abbreviations": {"acac": "acetylacetonate, C5H7O2"}, "face": "Ir(111)", "about": "Part of a network of reactions for the thermal atomic layer deposition of Ir on itself. The slab was cut from the crystal at rev-vdW-DF2's lattice (a = 3.859 Å), and is 11.1 Å thick, with its lowest 67% of atoms held. In rev-vdW-DF2's tests of this slab with Cl, CO and an adatom, a finer k-mesh than the energies' moved an energy of adsorption by up to 0.02 eV (1.0%), a wider cell (where the site was the same) by 0.05 eV (2.3%), and more held layers by 0.06 eV (2.9%), where the percentages are of those energies' mean size.", "method": "Plane-wave PAW DFT in our DFT code. rev-vdW-DF2 made the structures and vibrations, from starts that learned potentials proposed, and r²SCAN+rVV10, optB88-vdW and RPBE are single points on those structures. optB88-vdW is close kin to rev-vdW-DF2, so their agreement shows little. RPBE has no dispersion, so it binds large fragments too weakly, to the slab and to each other. A star marks what is adsorbed. Energies are electronic, with no zero-point energy unless they say so. PET-MAD ran with D3 dispersion. The slab is Ir150, with its lowest 100 atoms held, in a cell of 1.61 nm² by 30 Å, with a dipole correction. Its k-mesh is 2×2 shifted for structures and 3×3 shifted for energies, which are extrapolated from a Gaussian smearing of 0.2 eV. Each energy had a search for lower electronic states. rev-vdW-DF2's also tested for a magnet, and the other methods have spin only where it found one. In a bond or a structure the slab's atoms are marked (s) and the layer's (l), and z is from the slab's highest atom under the layer alone. Atoms count as bonded within 1.22 times the sum of their covalent radii plus 0.1 Å, and hollows of different stacking aren't told apart. Wavenumbers are with the slab held still, so by the reduced mass the stretch of a bond to one of its atoms is too low, by up to about half where that atom is much the lighter. The layer is held still too, so the stretch of a heavy atom's bond to one of its light atoms can be several times too low. The layer serves as the surface. Its atoms stay near their places in the lowest arrangement found in which all touch the slab, and none of the slab's moves by over about 1.8 Å. Each energy is taken against that layer alone. Whatever the equation names is added to the whole layer. Whether such a layer would form, or last at a process's temperature, isn't tested here.", "the_layer_alone_in_rev-vdW-DF2": {"copies_by_their_bonds": {"Al to 3 Ir": 18}, "contacts_of_bonding_length_between_copies": {"Al–Al": 33}}, "known_errors": ["Against 9 binding energies of H, O and small molecules on Ru, Rh and Ir, derived from measurements, the mean absolute error was 0.33 eV (29% of the mean size) in rev-vdW-DF2, 0.49 (43%) in r²SCAN+rVV10, 0.33 (29%) in optB88-vdW and 0.29 (25%) in RPBE. In rev-vdW-DF2, all of them were too strong. RPBE's error is mostly that of NH₃ and two alkanes, which it binds too weakly or not at all. In rev-vdW-DF2, 7 differences between them of over 0.2 eV (0.61 on average) were 25% off, and 100% had the right sign. So rev-vdW-DF2 missed our pass mark (0.2 eV and 25%, with differences under 50% off and 85% right in sign). Trends between faces are barely tested. No measured case had a halogen, a precursor or a large ligand, or was on Mo or a compound.", "In all 26 whole reactions that were checked against tabulated enthalpies (of metal halides, carbonyls and RuO₄), all four methods put the way from the gaseous precursor to the film too far uphill, by a mean 1.6 to 1.9 eV a molecule (47% to 57% of the mean size). Their spread doesn't show this error, and how it's shared among the steps is unknown.", "That check is of clean faces. Among spectators only two values were checked, water's binding among O on Ru and CO's barrier to burning among O on Rh (with 0.44 of a layer, against the measured 0.5), and the mean absolute error was 0.18 eV (20% of the mean size) in rev-vdW-DF2, 0.33 (37%) in r²SCAN+rVV10, 0.18 (21%) in optB88-vdW and 0.27 (30%) in RPBE. These are too few for a pass.", "A lower arrangement may exist. A fragment that is no step's reactant has seldom had such a start.", "Of 161 random states and tops on covered faces, a search twice as long from another seed found one lower by over 0.1 eV for 29 (18%), by 1.12 eV at most, and only a higher one for 25. It found one for 1 of the 2 that had none.", "In 14 random cases with no spin in the narrower cells, VASP's r²SCAN+rVV10 gave the saddles' heights over their two ends within 0.008 eV of this program's on average (1.0% of their mean size), and 0.04 eV at worst."], "search": "The learned potential PET-MAD relaxed 112 starts, and then 96 changes to the lowest. The starts brought the free molecule down onto the layer, and as that could bond its centre to the surface, 24 more were docked. Another learned potential relaxed the lowest again, with more starts. DFT relaxed 4 of the proposed structures.", "reaction": "Ir(acac)(CO)2(g) → Ir(acac)(CO)2*", "its_energy_eV": {"covered": {"rev-vdW-DF2": -3.89, "r²SCAN+rVV10": -4.43, "optB88-vdW": -4.11, "RPBE": -1.91, "range": "2.52 eV, 70% of their mean size (0.54 eV without RPBE)", "signs": "agree"}, "clean": {"rev-vdW-DF2": -2.99, "r²SCAN+rVV10": -3.57, "optB88-vdW": -3.0, "RPBE": -0.96}}, "rise_from_the_clean_face_eV": {"rev-vdW-DF2": -0.9, "r²SCAN+rVV10": -0.87, "optB88-vdW": -1.11, "RPBE": -0.94, "range": "0.24 eV, 25% of their mean size (0.24 eV without RPBE)", "signs": "agree"}, "in_rev-vdW-DF2": {"bonded": "Ir to 3 Al; O to 2 Al; C to 1 Al; O to 1 Al (×2)", "bonded_on_the_clean_face": "Ir to 3 Ir; C to 1 Ir (×2)", "bonds_to_the_slab_Å": {"Ir1–Al(l)": [2.46, 2.52, 2.8], "O7–Al(l)": [1.81, 2.02], "C10–Al(l)": [2.09], "O15–Al(l)": [1.78], "O17–Al(l)": [1.92]}, "own_bonds_Å": {"C2–C6": 1.49, "C6–O7": 1.4, "C6–C8": 1.34, "C8–C10": 1.49, "C10–C11": 1.53, "C10–O15": 1.48, "Ir1–C16": 1.81, "C16–O17": 1.24, "Ir1–C18": 1.93, "C18–O19": 1.16}, "bader_charge_e": -4.17, "bader_charges_e": {"Ir1": -0.78, "C2": 0.03, "C6": 0.4, "O7": -1.46, "C8": -0.02, "C10": -0.15, "C11": 0.01, "O15": -1.25, "C16": 0.52, "O17": -1.34, "C18": 0.92, "O19": -1.11}, "work_function_eV": {"the_layer_alone": 4.57, "with_it": 4.42}, "structure_Å": "Ir1 0.00 0.00 3.85; C2 -3.28 3.57 5.12; H3 -2.73 4.31 4.52; H4 -2.73 3.38 6.05; H5 -4.26 4.02 5.37; C6 -3.47 2.30 4.37; O7 -4.19 2.38 3.18; C8 -3.02 1.08 4.71; H9 -2.47 0.94 5.65; C10 -3.40 -0.11 3.89; C11 -4.33 -0.98 4.73; H12 -4.57 -1.93 4.22; H13 -5.27 -0.46 4.95; H14 -3.84 -1.25 5.69; O15 -2.19 -0.94 3.66; C16 1.12 1.42 3.97; O17 2.07 2.17 3.73; C18 0.36 -1.49 5.02; O19 0.68 -2.36 5.71; Al(l) -1.68 -1.23 1.98; Al(l) 1.23 -1.08 2.02; Al(l) -0.34 1.53 1.88; Al(l) -4.05 0.69 2.08; Al(l) -4.33 3.67 1.91; Al(l) 2.57 2.70 1.95"}, "notes": ["Ir(acac)(CO)2* is bound differently on the clean face (Ir to 3 Ir; C to 1 Ir (×2)), so the two faces' values are of unlike states."], "doubts": ["Some of these results are doubtful; see the notes after them."], "notes_on_the_results": {"doubts": ["Ir(acac)(CO)2* moves an atom of the slab or the layer by 1.37 Å, so it doesn't simply lie on the face as that was cut.", "On PET-MAD 40 of 112 starts of Ir(acac)(CO)2* broke up, so it may split as it lands. Its state is only the lowest that stayed whole."]}, "run_times": ["a search for a fragment's layers with the learned potential PET-MAD (181 atoms): 2,520 s on 16 vCPUs (AMD EPYC).", "anneals by molecular dynamics, and relaxations with a learned potential, and not DFT (168 atoms): 87 s on one shared H100.", "relaxations with a learned potential, and not DFT, 2 runs (168 to 187 atoms): 2 to 51 s each on one shared H100.", "rev-vdW-DF2 relaxation of a slab in our DFT code, 9 runs (168 to 187 atoms): 169 to 1,713 s each on 16 vCPUs (AMD EPYC, Intel Xeon).", "a run of our DFT code that needed more memory, 4 runs (168 to 187 atoms): 256 to 878 s each on 16 vCPUs (AMD EPYC, Intel Xeon).", "rev-vdW-DF2 single point on a slab in our DFT code, with a search for lower electronic states, 4 runs (168 to 187 atoms): 964 to 1,448 s each on 32 vCPUs (AMD EPYC, Intel Xeon).", "a search for a fragment's poses with the learned potential PET-MAD (187 atoms): 4,232 s on 16 vCPUs (AMD EPYC).", "r²SCAN+rVV10 single point on a slab in our DFT code, with a search for lower electronic states, 2 runs (168 to 187 atoms): 1,509 to 1,550 s each on 16 vCPUs (Intel Xeon).", "optB88-vdW single point on a slab in our DFT code, with a search for lower electronic states, 2 runs (168 to 187 atoms): 177 to 488 s each on 16 vCPUs (AMD EPYC, Intel Xeon).", "RPBE single point on a slab in our DFT code, with a search for lower electronic states, 2 runs (168 to 187 atoms): 310 to 353 s each on 16 vCPUs (Intel Xeon).", "rev-vdW-DF2 single point on a slab in our DFT code, with a search for lower electronic states (168 atoms): 373 s on 16 vCPUs (Intel Xeon).", "rev-vdW-DF2 force constants of an adsorbate by finite differences in our DFT code, 4 runs (187 atoms): 2,397 to 4,057 s each on 16 vCPUs (AMD EPYC, Intel Xeon)."]}